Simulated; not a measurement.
{"formula": "AuInTe2", "space_group": "Pccm", "property": "spin–orbit splittings at the band edges", "method": {"name": "r²SCAN with spin–orbit coupling", "program": "dft", "known_error": "In our tests on 11 semiconductors with no atom heavier than tellurium, r²SCAN's split-off energies were typically 5% under the measured ones (in Carrier and Wei, arXiv:cond-mat/0403409), while its gaps are usually too narrow, and its spin splittings have had only one test against measurement (Sakano et al., arXiv:1205.3005)."}, "notes": ["The bands, and so the gap, were made self-consistent with spin–orbit coupling, with no atom moved.", "The crystal has an inversion, which with time reversal keeps every level twofold, so no band's spins are split.", "Coordinates of k are in the reciprocal axes of the conventional cell.", "The remaining notes are on the crystal's structure and ground state.", "Without spin–orbit coupling, a narrow gap in r²SCAN+rVV10 of a compound of Sb, Te, Hg or Tl can be too wide as well as too narrow.", "With spin–orbit coupling a gap in r²SCAN+rVV10 is usually too narrow, so it needn't be nearer the real one than the gap without."], "caution": "The crystal's structure or ground state is in some doubt; see the notes after the results.", "structure": {"cell": {"a": 4.997, "b": 7.274, "c": 7.093}, "sites": [["Au", "2a", 0, 0, 0], ["In", "2g", 0, 0.5, 0.25], ["Te", "4q", 0.3116, 0.282, 0]], "relaxed_in": "r²SCAN+rVV10", "starting_structure": "a calculated one from the Alexandria database"}, "values": {"r²SCAN_gap_without_the_coupling_eV": 0.65, "r²SCAN_gap_with_the_coupling_eV": 0.48, "valence_top_at": "zone-boundary point k = (0, 0.5, 0)", "conduction_bottom_at": "Γ", "valence_spin_splitting_meV": 0, "valence_spin_splitting_coefficient_α_eV_Å": 0, "conduction_spin_splitting_meV": 0, "conduction_spin_splitting_coefficient_α_eV_Å": 0}, "ground_state": {"method": "r²SCAN+rVV10", "program": "dft", "energy_above_hull_meV_per_atom": 24, "magnetic_order": "none"}, "notes_on_the_results": {"notes": ["Without the coupling, neither edge is a threefold level that lies clear of the other bands, so no split-off energy is given.", "The remaining notes are on the crystal's structure and ground state.", "Another structure of this formula, one from OQMD in space group I-42m, lies 16 meV per atom below the crystal."]}, "run_times": {"this_property": ["r²SCAN single point, 2 runs (8 atoms): 7 s (48 k-points) and 12 s (144 k-points) on 4 vCPUs (AMD EPYC).", "r²SCAN single point with band energies (8 atoms, 90 k-points, bands at 110 k-points): 9 s on 16 vCPUs (AMD EPYC).", "r²SCAN single point with band energies (8 atoms, 90 k-points, bands at 8 k-points): 9 s on 4 vCPUs (AMD EPYC).", "r²SCAN+SOC single point with band energies (8 atoms, 54 k-points, with a search for the band edges over many further k-points): 12 s on 16 vCPUs (AMD EPYC).", "Together these used 7.5 vCPU-minutes."]}}